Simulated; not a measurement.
{"formula": "Ba2Sr6Ir", "space_group": "Fm-3m", "property": "magnetic ground state among collinear orders", "method": {"name": "r²SCAN", "program": "dft", "known_error": "On metals with no moment on V to Ni or in an f shell in our tests, it told rightly whether a magnet has a net moment or is an antiferromagnet in 4 of 7, gave moments to 7 of 18 that have no magnetic order, and made weak magnets' moments several times too large. Its competing phases and elements may have used any of our builds. Put on one zero, their energies agreed within 0.13 meV per atom in nine of ten, but about one magnetic run in fifty ended in another state."}, "notes": ["The moments are spins alone, and a site's is that within a sphere whose radius is about 0.4 of its atom's shortest bond.", "The values with spin–orbit coupling rest on a further run, with no atom moved and the spins started along c. All the others leave it out."], "caution": "Some of these results are doubtful; see the notes after them.", "structure": {"cell": {"a": 12.344}, "sites": [["Ba", "8c", 0.25, 0.25, 0.25], ["Sr", "24e", 0.2378, 0, 0], ["Ir", "4a", 0, 0, 0]], "relaxed_in": "r²SCAN", "starting_structure": "a calculated one from the Alexandria database"}, "values": {"magnetic_order": "ferromagnetic", "kind_of_order_is_decided_in_this_method": false, "net_moment_μB_per_formula_unit": 0.5, "magnetisation_T": 0.012, "site_moments_μB": {"Ba": 0.05}, "spin_polarisation_at_fermi_level_percent": -11, "with_spin_orbit": {"net_spin_moment_μB_per_formula_unit": 0.59}, "without_it_on_the_same_k_points": {"net_spin_moment_μB_per_formula_unit": 0.56}, "list_of_orders": [{"order": "parallel spins", "energy_meV_per_magnetic_atom": 0}, {"order": "no moments", "energy_meV_per_magnetic_atom": 4.3}]}, "ground_state": {"method": "r²SCAN", "program": "dft", "energy_above_hull_meV_per_atom": 14}, "notes_on_the_results": {"notes": ["By their coarse meshes of k-points, the list's energies can be several meV off.", "The polarisation is averaged over about 0.1 eV, and is negative since it favours the minority spin.", "The magnetic order is undecided, since the lowest states are too close to rank with confidence. One of them has no moments, and the values are for another. DFT often gives a metal weak moments that the real one lacks, so this one's may not be real.", "This is the lowest state found from four collinear starts. The list's distances and energies, per Ba, are from rougher runs with fewer k-points, on the structure relaxed from parallel spins. With the full k-points, and relaxed only where that promised a gain, the best other state lies 0.8 meV per Ba higher. Most of the moment lies outside the spheres of the atoms that count as magnetic, so these energies aren't couplings between those atoms' spins."]}}